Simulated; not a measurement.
{"formula": "CuAlTeSe", "space_group": "I2_12_12_1", "property": "Seebeck coefficient against doping and temperature", "of": {"carriers": "holes"}, "method": {"name": "Boltzmann equation at a constant relaxation time, on HSE06's bands with spin–orbit coupling, as our own script fitted them to its levels and r²SCAN's", "program": "The DFT code and BoltzTraP2 26.3.1", "known_error": "In our only tests with gaps over 1 eV in r²SCAN, on three oxides and TiCoSb, whose gaps reach 2.2 eV, it fell short of all 14 measured coefficients, typically by a third."}, "notes": ["BoltzTraP2 interpolated the bands from 164 k-points that symmetry leaves distinct, and misses further points near the edges by about 2 meV.", "Each mass is that of one parabolic band with as many holes and the same conductivity or Seebeck coefficient.", "The values without an axis are for grains of all orientations side by side.", "While one sign of carrier conducts, the coefficient depends on how the relaxation time changes with energy, and not on its length. The second set of values has scattering in proportion to the density of states, which in doped crystals missed measurements by more, nearly always falling short, and sometimes had the wrong sign.", "Doping only moves the Fermi level in the static crystal's bands, which is crude at 10²¹ per cm³. Phonon drag and polarons are left out, and whether the crystal can be so doped or so heated isn't calculated.", "The remaining notes are on the crystal's structure and ground state.", "r²SCAN puts Cu's and Ag's filled d levels too high, so such a compound's gap is typically 0.6 to 1.1 eV too narrow, and can close.", "With spin–orbit coupling a gap in r²SCAN is usually too narrow, so it needn't be nearer the real one than the gap without."], "caution": "Some of these results are doubtful; see the notes after them.", "structure": {"cell": {"a": 5.835, "b": 5.831, "c": 11.495}, "sites": [["Cu", "4c", 0, 0.25, 0.1362], ["Al", "4c", 0, 0.25, 0.6341], ["Te", "4b", 0.25, 0.0091, 0], ["Se", "4a", 0.7447, 0, 0.25]], "relaxed_in": "r²SCAN", "starting_structure": "a calculated one from the Open Quantum Materials Database"}, "values": {"net_doping_per_cm3": [1e+18, 1e+19, 1e+20, 1e+21], "seebeck_coefficient_microvolt_per_K": {"300 K": [456, 272, 128, 60], "600 K": [600, 405, 227, 111], "900 K": [686, 489, 300, 148]}, "seebeck_coefficient_with_scattering_by_density_of_states_microvolt_per_K": {"300 K": [334, 158, 61, 2], "600 K": [477, 284, 123, 25], "900 K": [560, 364, 182, 53]}, "seebeck_coefficient_by_axis_microvolt_per_K": {"a": {"300 K": [468, 280, 129, 67], "600 K": [608, 412, 233, 120], "900 K": [696, 499, 310, 156]}, "b": {"300 K": [435, 255, 127, 64], "600 K": [596, 401, 228, 118], "900 K": [690, 493, 305, 154]}, "c": {"300 K": [471, 284, 129, 47], "600 K": [598, 401, 219, 91], "900 K": [672, 474, 283, 128]}}, "conductivity_over_relaxation_time_1e18_per_ohm_m_s": {"300 K": [0.046, 0.44, 3.9, 30], "600 K": [0.038, 0.37, 3.5, 29], "900 K": [0.033, 0.33, 3.2, 27]}, "conductivity_over_relaxation_time_by_axis_1e18_per_ohm_m_s": {"a": {"300 K": [0.042, 0.41, 3.8, 32], "600 K": [0.037, 0.37, 3.6, 32], "900 K": [0.034, 0.33, 3.3, 30]}, "b": {"300 K": [0.053, 0.49, 4.0, 32], "600 K": [0.04, 0.39, 3.7, 31], "900 K": [0.035, 0.34, 3.4, 30]}, "c": {"300 K": [0.041, 0.41, 3.8, 28], "600 K": [0.036, 0.36, 3.4, 25], "900 K": [0.03, 0.3, 2.9, 22]}}, "undoped_seebeck_coefficient_microvolt_per_K": {"900 K": -542}, "undoped_seebeck_coefficient_with_scattering_by_density_of_states_microvolt_per_K": {"900 K": -939}, "undoped_seebeck_coefficient_by_axis_microvolt_per_K": {"a": {"900 K": -527}, "b": {"900 K": -528}, "c": {"900 K": -573}}, "undoped_conductivity_over_relaxation_time_1e18_per_ohm_m_s": {"900 K": 0.00011}, "undoped_conductivity_over_relaxation_time_by_axis_1e18_per_ohm_m_s": {"a": {"900 K": 0.00011}, "b": {"900 K": 0.00011}, "c": {"900 K": 0.00011}}, "undoped_carriers_of_each_sign_per_cm3": {"900 K": 730000000000000.0}, "fermi_level_below_the_valence_band_top_eV": {"300 K": [-0.06, 0.0, 0.09, 0.28], "600 K": [-0.2, -0.08, 0.05, 0.26], "900 K": [-0.38, -0.2, -0.01, 0.23]}, "conductivity_mass_in_electron_masses": {"300 K": [0.62, 0.65, 0.73, 0.93], "600 K": [0.75, 0.76, 0.79, 0.96], "900 K": [0.86, 0.86, 0.89, 1.0]}, "seebeck_mass_in_electron_masses": {"300 K": [0.75, 0.81, 1.1, 2.0], "600 K": [1.1, 1.2, 1.3, 2.0], "900 K": [1.5, 1.5, 1.6, 2.0]}, "highest_power_factor_over_relaxation_time_1e10_W_per_m_K2_s": {"300 K": 11, "600 K": 36, "900 K": 59}, "doping_at_that_power_factor_per_cm3": {"300 K": 1e+21, "600 K": 1e+21, "900 K": 1e+21}, "seebeck_coefficient_at_that_power_factor_microvolt_per_K": {"300 K": 60, "600 K": 111, "900 K": 148}, "with_a_coefficient_of_at_least_100_microvolt_per_K": {"highest_power_factor_over_relaxation_time_1e10_W_per_m_K2_s": {"300 K": 6.7}, "doping_at_that_power_factor_per_cm3": {"300 K": 2e+20}, "seebeck_coefficient_at_that_power_factor_microvolt_per_K": {"300 K": 101}}, "gap_of_these_bands_eV": 1.7}, "ground_state": {"method": "r²SCAN", "program": "dft", "energy_above_hull_meV_per_atom": 26, "magnetic_order": "none"}, "notes_on_the_results": {"notes": ["The bands are r²SCAN's, corrected by a fit to HSE06's own levels at 47 k-points. Near the edges the fit misses a point that is left out of it by about 6 meV, on average.", "The bands have a gap of 1.70 eV, against a gap of 1.11 eV in r²SCAN with spin–orbit coupling.", "Within 0.3 eV of their top, the valence bands have maxima at Γ (one valley) and at Γ (one valley, 0.06 eV lower).", "The undoped values hang on the gap, and the coefficient above all on the assumption that electrons and holes have the same relaxation time. At 900 K they hold only for a perfect crystal, since a real one's defects can outnumber so few carriers. At 900 K the coefficient can be tens of μV/K off, since the sums count no state over 18 kT from the Fermi level. At 300 and 600 K the gap is too wide for the sums to give them.", "The highest power factor is sought among the dopings of 10¹⁷ to 10²¹ per cm³ that give the coefficient the carriers' own sign, and leave the Fermi level within 0.5 eV of the gap. At 300, 600 and 900 K it is still rising at one of those limits. At 300 K its coefficient is under 100 μV/K in size, so the carriers' own conduction of heat would leave a poor thermoelectric."]}, "run_times": {"this_property": ["r²SCAN+SOC single point with band energies, 3 runs (8 atoms, 48 k-points): from 18 s (bands at 40 k-points) to 32 s (bands at 102 k-points) on 16 vCPUs (AMD EPYC), summing to 70 s.", "r²SCAN+SOC single point with band energies, 4 runs (8 atoms, 48 k-points): from 16 s (bands at 6 k-points) to 34 s (bands at 4 k-points) on 4 vCPUs, summing to 1.7 min.", "Gaussian-process model of a hybrid's correction to the bands, 3 runs: 1 to 2 s each on 4 vCPUs (Intel Xeon), summing to 5 s.", "HSE06+SOC single point with band energies, 2 runs (8 atoms, 16 k-points, light settings): 2.5 min (bands at 23 k-points) and 2.7 min (bands at 18 k-points) on 16 vCPUs (AMD EPYC).", "BoltzTraP2, band interpolation and Boltzmann transport (8 atoms, 12 bands, 164 irreducible k-points): 11 s on 4 vCPUs (Intel Xeon).", "BoltzTraP2, band interpolation and search for valleys (8 atoms, 12 bands, 164 irreducible k-points): 8 s on 4 vCPUs (Intel Xeon).", "Together these used 1.8 vCPU-hours."]}}